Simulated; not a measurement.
{"formula": "Na3Tl3SnCl8", "space_group": "R-3m", "property": "orbital make-up of the electronic states", "method": {"name": "r²SCAN+rVV10, with Löwdin's projections of the states", "program": "our DFT code", "known_error": "In our tests on 61 crystals, our DFT code and VASP agreed within 0.05 eV on a centre and 1 point on a share nine times in ten, but another choice of orbitals often changes a share by 10 to 60% of itself, and typically moves a centre by 0.1 eV, or by 0.3 for an early metal's d and 0.7 for a metal's p."}, "notes": ["Our DFT code projects the states on free atoms' orbitals, made orthogonal by Löwdin's method, and our own script averages over energy, so counts and shares are approximate.", "A shell's centre is the mean energy of the middle 80% of its filled states, over all its element's atoms, and its marks are the means around their 10% and 90% points. Its count includes its share of the bonds, so a formally empty shell has one too.", "Energies are from the valence-band top, and states are counted down to −17 eV. A shell may have gaps between its marks, so its centre is a mean and needn't be a level. Weight in a distant band can pull a mark far out, and the centre too.", "The shares of the highest filled and the lowest empty state are means over any states that are degenerate with them. Those within 0.3 eV can differ, since a flatter band nearby can outweigh that state.", "The rest of the states lies in shells that aren't named, such as most elements' outer s, or in no orbital, as between the atoms. Most metals' empty p shells aren't projected on, so their neighbours' counts and shares take in part of that weight.", "These states are calculated without spin–orbit coupling, which would split Sn 5p and Tl 6p.", "The remaining notes are on the crystal's structure and ground state.", "Without spin–orbit coupling, the gap in r²SCAN+rVV10 of a halide of Tl or Pb is typically about 10% too narrow.", "With spin–orbit coupling a gap in r²SCAN+rVV10 is usually too narrow, so it needn't be nearer the real one than the gap without."], "values": {"filled_shells": {"Tl 6s": {"electrons_per_atom": 1.9, "centre_eV": -3.79, "lower_mark_eV": -5.3, "upper_mark_eV": -1.0}, "Tl 6p": {"electrons_per_atom": 0.8, "centre_eV": null, "lower_mark_eV": null, "upper_mark_eV": -2.3}, "Sn 5s": {"electrons_per_atom": 1.9, "centre_eV": -4.43, "lower_mark_eV": -6.8, "upper_mark_eV": -0.1}, "Sn 5p": {"electrons_per_atom": 1.3, "centre_eV": null, "lower_mark_eV": null, "upper_mark_eV": -2.8}, "Cl 3p": {"electrons_per_atom": 5.6, "centre_eV": -2.47, "lower_mark_eV": -3.8, "upper_mark_eV": -1.4}}, "shares_within_0.3_eV_of_the_valence_band_top_percent": {"Cl 3p": 65, "Sn 5s": 33, "the rest": 2}, "shares_within_0.3_eV_of_the_conduction_band_bottom_percent": {"Tl 6p": 70, "Cl 3p": 17, "Sn 5p": 3, "Tl 6s": 1, "the rest": 10}, "shares_of_the_highest_filled_state_percent": {"Cl 3p": 66, "Sn 5s": 33, "the rest": 1}, "shares_of_the_lowest_empty_state_percent": {"Tl 6p": 70, "Cl 3p": 16, "Sn 5p": 3, "the rest": 10}}, "structure": {"cell": {"a": 8.167, "c": 22.001}, "sites": [["Na", "9d", 0.5, 0, 0.5], ["Tl", "9e", 0.5, 0, 0], ["Sn", "3b", 0, 0, 0.5], ["Cl", "6c", 0, 0, 0.2364], ["Cl", "18h", 0.1688, 0.8312, 0.5704]], "relaxed_in": "r²SCAN+rVV10", "starting_structure": "a calculated one from the Alexandria database"}, "ground_state": {"method": "r²SCAN+rVV10", "program": "our DFT code", "energy_above_hull_meV_per_atom": 52, "magnetic_order": "none"}, "notes_on_the_results": {"notes": ["Part of Tl 6p lies far down, among the s bands, which pull its lower mark down to −14.7 eV, and can pull its centre too, which comes out at −5.17 eV, so neither is given as a value.", "Part of Sn 5p lies far down, among the s bands, which pull its lower mark down to −14.7 eV, and can pull its centre too, which comes out at −4.74 eV, so neither is given as a value."]}, "run_times": {"this_property": ["Our DFT code, r²SCAN+rVV10 single point with density of states (15 atoms, 4×4×4 k-mesh, 9×9×9 k-mesh for the density of states): 30 s on 16 vCPUs (Intel Xeon)."]}}